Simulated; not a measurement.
{"material": "amorphous Hf₅₄Si₂₄Ta₂₂ oxide", "family": "amorphous high-κ oxides", "design": {"base": "Hf", "second": "Si", "second_percent": 24, "third": "Ta", "third_percent": 22, "fourth": null, "fourth_percent": 0, "nitrogen": 0}, "nominal_atomic_percent": {"Hf": 17.36, "O": 67.85, "Si": 7.72, "Ta": 7.07}, "method": "One cell of this glass, which learned potentials quenched from the melt and DFT then relaxed. One cell's values scatter about the glass's. Springs kept the hot anions from pairing. So fast a quench leaves more disorder than a real glass has, and the composition may really crystallise or unmix. VASP then calculated the cells in r²SCAN+rVV10 at one k-point, without spin. A cell counts as relaxed if no force is over 0.15 eV/Å. A learned potential proposes how the ions follow a strain or a field, and directions in which it slides are pinned. That can leave one cell's modulus a fifth too high. The moduli are Voigt's averages, an upper bound. Neighbours are counted within 1.32 times the cation's usual distance to its three nearest anions, and their means are over the cations. The mean bond length averages each kind of bond's median. The formation energy is from the elements' crystals and molecules, whose runs had their own cutoff and k-meshes, with no correction. The electrons' responses are plain r²SCAN's. The spectrum is of independent electrons on a finer mesh, with the empty bands raised by HSE06's shift. Tauc's line is fitted where α is 30,000 to 200,000 per cm, and no gap is given where it ends well below the cells' lowest transitions. The index is at 633 nm, from ε∞ in a finite field, with that spectrum's dispersion.", "check_against_measurements": {"summary": "Against measurements on dense films and bulk glasses of oxides and oxynitrides, this method's mean error, and its root-mean-square error in a change, were: density 1% low and 5% (45 cases); Young's modulus 18% low and 21% (29 cases); index 1% high and 3% (34 cases); dielectric constant κ 3% low and 37% (76 cases); Tauc gap 13% low and 23% (31 cases, and 1 with no value). Over amorphous materials of all sorts, they were 1% high and 2% for 50 bond lengths, and 1% high and 13% for 53 coordination numbers. No formation energy or thermal conductivity was compared.", "properties": {"density": {"bar": "met", "least_change_taken_as_resolved": "12%"}, "Young's modulus": {"bar": "missed, with an error in a change of 21% (23% among films), against a bar of 11% and 64% for predicting no change", "least_change_taken_as_resolved": "26%"}, "refractive index": {"bar": "missed, with an error in a change of 4.1% among films, against a bar of 3.5% and 19% for predicting no change", "least_change_taken_as_resolved": "7%"}, "dielectric constant κ": {"bar": "missed, with an error in a change of 37% (45% among films), against a bar of 15% and 90% for predicting no change", "least_change_taken_as_resolved": "57%"}, "Tauc gap": {"bar": "missed, with an error in a change of 23%, against a bar of 9% and 39% for predicting no change", "least_change_taken_as_resolved": "26%"}, "mean bond length": {"bar": "missed, with an error in a change of 2.7% among films, against a bar of 2% and 22% for predicting no change", "least_change_taken_as_resolved": "4%"}, "mean coordination number": {"bar": "missed, with an error in a change of 13% (15% among films), against a bar of 10% and 69% for predicting no change", "least_change_taken_as_resolved": "17%"}}}, "atoms_in_the_cell": {"Hf": 18, "O": 67, "Si": 8, "Ta": 6}, "density_g_per_cm3": 7.086, "youngs_modulus_gpa": 99.358, "mean_coordination": 5.688, "mean_bond_length_angstrom": 1.992, "formation_energy_ev_per_atom": -3.36, "static_dielectric_constant": 13.712, "refractive_index": 1.924, "tauc_gap_ev": 5.285, "bulk_modulus_gpa": 85.941, "shear_modulus_gpa": 38.001, "electronic_dielectric_constant": 3.601, "hse06_gap_between_levels_at_gamma_ev": 5.157, "failures": [], "structure_from_the_learned_potential": {"cubic_cell_side_angstrom": 11.02, "positions_angstrom": {"Hf": [[10.146, 1.796, 7.543], [7.025, 0.389, 6.343], [4.203, 0.39, 8.249], [0.657, 2.321, 2.289], [10.053, 9.868, 6.069], [3.984, 2.631, 2.757], [7.816, 0.026, 9.541], [6.228, 5.445, 3.352], [9.427, 3.287, 10.478], [8.596, 3.616, 4.587], [3.582, 6.125, 6.11], [5.366, 8.62, 4.32], [5.17, 10.336, 1.161], [2.816, 6.264, 9.339], [0.654, 4.038, 5.186], [3.141, 1.894, 5.753], [6.99, 2.011, 1.641], [5.954, 3.521, 6.575]], "O": [[0.117, 0.466, 6.563], [6.93, 4.665, 5.222], [6.024, 9.883, 5.635], [10.901, 8.02, 0.091], [8.708, 0.02, 4.905], [5.067, 1.315, 1.641], [1.046, 4.816, 2.1], [9.86, 8.935, 4.081], [2.952, 1.879, 8.526], [8.799, 10.457, 2.28], [5.783, 6.399, 1.686], [10.815, 0.805, 3.323], [8.249, 4.926, 2.999], [3.598, 8.314, 5.659], [0.866, 5.922, 9.802], [0.889, 8.906, 5.372], [5.25, 8.559, 0.225], [4.972, 6.547, 4.643], [0.571, 6.899, 3.459], [2.322, 7.23, 7.501], [9.51, 7.678, 9.065], [7.157, 7.568, 3.818], [1.983, 2.794, 4.182], [6.005, 3.428, 2.746], [8.737, 0.119, 7.41], [7.422, 9.163, 8.988], [3.034, 9.871, 0.951], [9.702, 10.483, 10.03], [7.661, 3.158, 0.295], [10.482, 3.51, 3.449], [1.898, 5.52, 5.382], [4.193, 1.396, 4.217], [9.999, 5.342, 4.785], [7.235, 6.782, 7.806], [1.465, 10.342, 10.116], [6.256, 0.419, 8.289], [0.439, 9.179, 7.824], [2.956, 10.985, 6.466], [6.384, 9.604, 2.66], [10.533, 2.306, 0.738], [6.345, 4.352, 8.299], [9.932, 3.175, 6.124], [3.24, 9.591, 8.45], [6.914, 0.277, 0.313], [5.015, 1.658, 6.685], [4.134, 4.041, 5.978], [3.288, 5.364, 0.126], [4.238, 10.78, 10.209], [2.483, 2.332, 1.553], [9.368, 4.945, 9.307], [4.616, 6.264, 8.094], [0.349, 2.714, 8.964], [3.975, 9.578, 3.141], [2.905, 7.445, 2.146], [6.308, 6.327, 10.181], [9.894, 5.122, 0.806], [7.432, 2.283, 5.83], [2.54, 4.445, 8.503], [8.793, 1.901, 9.144], [1.479, 2.894, 6.715], [8.78, 8.543, 6.736], [2.714, 8.031, 10.244], [8.342, 1.885, 3.194], [3.894, 4.738, 2.938], [1.24, 9.345, 2.84], [9.419, 7.205, 2.315], [7.669, 8.036, 0.82]], "Si": [[8.189, 8.044, 8.135], [2.711, 9.043, 2.294], [6.233, 7.323, 0.442], [9.248, 0.494, 3.422], [0.371, 8.429, 3.864], [2.964, 9.64, 10.238], [6.143, 5.923, 8.628], [1.829, 3.042, 8.34]], "Ta": [[2.28, 9.058, 6.819], [11.001, 9.275, 9.722], [8.185, 8.63, 2.582], [2.714, 5.626, 1.832], [10.208, 6.281, 10.327], [10.201, 5.597, 2.824]]}}, "structure_relaxed_by_dft": {"cubic_cell_side_angstrom": 10.945, "positions_angstrom": {"Hf": [[9.794, 1.841, 7.398], [6.938, 0.313, 6.341], [4.168, 0.347, 8.145], [0.671, 2.238, 2.452], [10.018, 9.785, 6.028], [4.083, 2.665, 2.656], [7.821, 10.742, 9.454], [6.182, 5.335, 3.253], [9.494, 3.074, 10.437], [8.618, 3.634, 4.684], [3.667, 6.119, 6.041], [5.269, 8.576, 4.144], [5.096, 10.275, 1.007], [2.723, 6.195, 9.452], [0.725, 4.239, 5.065], [3.056, 2.052, 5.847], [7.079, 1.786, 1.677], [5.978, 3.432, 6.62]], "O": [[0.004, 0.612, 6.456], [6.814, 4.476, 5.131], [5.935, 9.826, 5.48], [10.729, 7.738, 0.048], [8.55, 10.865, 4.941], [5.125, 1.245, 1.682], [1.074, 4.631, 2.546], [9.821, 8.968, 3.849], [2.858, 1.885, 8.12], [8.447, 10.675, 2.286], [5.88, 6.486, 1.688], [10.661, 0.758, 3.464], [8.216, 4.895, 3.013], [3.615, 8.29, 5.547], [0.752, 5.9, 9.188], [0.878, 8.769, 5.241], [5.181, 8.466, 10.934], [5.077, 6.503, 4.637], [0.703, 7.001, 3.002], [2.364, 7.109, 7.375], [9.442, 7.472, 8.826], [7.188, 7.668, 3.835], [1.791, 2.644, 4.358], [6.053, 3.413, 2.522], [8.667, 10.886, 7.403], [7.345, 8.911, 8.796], [3.034, 9.585, 0.872], [9.641, 10.125, 10.036], [7.783, 2.992, 0.411], [10.286, 3.444, 3.492], [2.198, 5.659, 4.821], [4.321, 1.855, 4.369], [10.121, 5.545, 4.648], [7.129, 6.577, 7.621], [1.362, 10.416, 10.018], [6.18, 0.184, 8.256], [0.451, 9.136, 7.686], [2.939, 10.882, 6.372], [6.247, 9.409, 2.457], [10.549, 2.132, 0.842], [6.25, 4.236, 8.357], [10.031, 3.416, 6.135], [3.277, 9.46, 8.374], [6.82, 0.198, 0.207], [5.104, 1.601, 6.681], [4.154, 4.088, 6.151], [2.738, 5.949, 0.597], [4.034, 10.841, 10.126], [2.475, 2.108, 1.701], [9.17, 4.694, 9.226], [4.534, 6.202, 8.266], [0.261, 2.657, 8.785], [3.999, 10.024, 3.102], [3.252, 7.681, 2.8], [6.472, 6.24, 10.145], [10.084, 4.964, 0.718], [7.74, 2.265, 6.238], [2.587, 4.196, 9.238], [8.728, 1.697, 9.17], [1.675, 3.569, 6.777], [8.749, 8.364, 6.519], [2.164, 8.097, 9.983], [8.182, 1.947, 3.461], [3.953, 4.759, 2.888], [1.277, 9.507, 2.781], [9.269, 7.126, 2.236], [7.675, 8.145, 0.707]], "Si": [[8.121, 7.84, 7.899], [2.802, 9.207, 2.418], [6.273, 7.352, 0.372], [9.088, 0.545, 3.534], [0.411, 8.464, 3.673], [2.811, 9.631, 10.117], [6.1, 5.825, 8.636], [1.783, 3.121, 8.371]], "Ta": [[2.292, 8.968, 6.721], [0.094, 9.034, 9.645], [8.118, 8.643, 2.533], [2.521, 5.895, 2.43], [10.113, 6.097, 10.044], [10.07, 5.52, 2.682]]}}, "run_times": ["melt and quench on the learned potential PET-MAD-S 1.6 (100 atoms): 4,284 s on 4 vCPUs (Intel Xeon).", "r²SCAN+rVV10 relaxation in VASP, 6 runs (99 to 103 atoms): 372 to 1,477 s each on 16 vCPUs (AMD EPYC, Intel Xeon).", "r²SCAN response to a field in VASP, 4 runs (99 to 103 atoms): 1,122 to 2,468 s each on 16 vCPUs (AMD EPYC, Intel Xeon).", "r²SCAN+rVV10 force constants in VASP, 4 runs (99 to 103 atoms): 664 to 814 s each on 16 vCPUs (AMD EPYC).", "r²SCAN+rVV10 elastic constants in VASP, 6 runs (99 to 103 atoms): 885 to 1,379 s each on 16 vCPUs (AMD EPYC, Intel Xeon).", "HSE06 levels in VASP, 4 runs (99 to 103 atoms): 115 to 305 s each on 16 vCPUs (AMD EPYC).", "r²SCAN optical spectrum in VASP, 4 runs (99 to 103 atoms): 574 to 1,220 s each on 16 vCPUs (AMD EPYC).", "melt and quench on the learned potential PET-MAD-S 1.6 (with VASP's single points, to correct its pressure), 5 runs (99 to 103 atoms): 6,460 to 14,265 s each on 4 vCPUs (AMD EPYC).", "r²SCAN response to a field in VASP (again, by damped steps, as the Born charges had missed their sum rule) (103 atoms): 3,026 s on 16 vCPUs (Intel Xeon)."]}